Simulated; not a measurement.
{"formula": "Sr3PbSe4", "space_group": "Pmmm", "property": "refractive index and optical absorption", "method": {"name": "r²SCAN with spin–orbit coupling, by independent particles, with the shift that would give HSE06's gap without the coupling, and without excitons, local fields or phonons", "program": "dft", "known_error": "In our tests it missed 15 measured gaps of compounds of Tl, Pb or Bi by 0.4 eV on average, mostly too low, and eight refractive indices were 4% too high."}, "notes": ["Each transition is smeared by 0.1 eV, which limits how well an onset is placed.", "The remaining notes are on the crystal's structure and ground state.", "The gap in r²SCAN+rVV10 is typically 20 to 30% too narrow, by our tests.", "With spin–orbit coupling a gap in r²SCAN+rVV10 is usually too narrow, so it needn't be nearer the real one than the gap without."], "caution": "Some of these results are doubtful; see the notes after them.", "values": {"refractive_index_at_long_wavelengths": 2.6, "electronic_permittivity": 6.75, "refractive_index_at_589_nm": 3.33, "refractive_index_at_589_nm_by_polarisation": {"along a": 2.82, "along b": 4.21, "along c": 2.77}, "birefringence_at_long_wavelengths": 0.265, "birefringence_at_589_nm": 1.436, "abbe_number": null, "onset_of_direct_absorption_at_1_per_μm_eV": 2.04, "onset_above_band_gap_eV": 0.05, "onset_of_direct_absorption_at_10_per_μm_eV": 2.21, "direct_absorption_at_589_nm_per_μm": 2.2, "efficiency_of_an_ideal_solar_cell_0.5_μm_thick_by_direct_absorption_percent": 21.7}, "structure": {"cell": {"a": 4.399, "b": 6.213, "c": 8.809}, "sites": [["Sr", "1a", 0, 0, 0], ["Sr", "2t", 0.5, 0.5, 0.2516], ["Pb", "1c", 0, 0, 0.5], ["Se", "1e", 0, 0.5, 0], ["Se", "1g", 0, 0.5, 0.5], ["Se", "2s", 0.5, 0, 0.2503]], "relaxed_in": "r²SCAN+rVV10", "starting_structure": "a guess, made by putting other elements into another crystal's structure, and relaxing or resizing it with learned potentials"}, "ground_state": {"method": "r²SCAN+rVV10", "program": "dft", "energy_above_hull_meV_per_atom": 6, "magnetic_order": "none"}, "notes_on_the_results": {"notes": ["Every transition is moved up by 0.23 eV, which without the coupling would make the least direct gap 2.62 eV, as in HSE06. The coupling narrows r²SCAN's least direct gap by 0.64 eV, to 1.75 eV, which the shift makes 1.98 eV. It narrows r²SCAN's band gap by 0.52 eV, and the same change turns the 2.50 eV in HSE06 into 1.98 eV.", "The absorption at 589 nm is rough: near that height above the edge, a sum on this k-mesh without the coupling is up to 20% off the converged absorption. The absorption that is given below without the coupling is the converged one.", "Some polarisation reaches 1 per μm at 1.99 eV, and at 2.21 eV all of them do, a spread of 0.22 eV. By axis, it is first reached at 2.16 eV along a, 1.99 eV along b and 2.21 eV along c.", "Up to 9 eV, the mean ε₂, smoothed by 0.1 eV, has peaks of 5.9 at 2.4 eV and 8.5 at 4.9 eV.", "Light of 589 nm lies above the direct gap, so the index there is the real part of a complex one, which we haven't tested and which can change fast with the wavelength. The mean index doesn't rise from 656 nm to 486, where it is 3.00 and 2.51, so it has no Abbe number.", "Sunlight (AM1.5G) offers 15.0 mA/cm² above the band gap of 1.98 eV, of which a film 500 nm thick on a mirror, with no reflection at its front, absorbs 14.0. With only the radiative loss of a perfect absorber with that gap, a film's efficiency would be 21.7%.", "Without the coupling, by the same functional and shift, absorption would reach 1 per μm at 2.62 eV, which is 0.12 eV above its band gap of 2.50 eV; the spread between polarisations would be 0.62 eV; the index at 589 nm would be 2.82; a film's efficiency would be 9.7%."]}, "run_times": {"this_property": ["r²SCAN single point, 2 runs (8 atoms): 10 s (36 k-points) and 16 s (144 k-points) on 4 vCPUs (Intel Xeon).", "r²SCAN single point with band energies, 2 runs (8 atoms, 36 k-points): 14 s (bands at 29 k-points) and 21 s (bands at 79 k-points) on 4 vCPUs (Intel Xeon).", "HSE06 single point with band energies (8 atoms, 54 k-points, bands at 7 k-points): 25 s on 16 vCPUs (Intel Xeon).", "r²SCAN+SOC single point with band energies (8 atoms, 36 k-points, with a search for the band edges over many further k-points): 14 s on 16 vCPUs (Intel Xeon).", "r²SCAN+SOC single point with independent-particle optics (8 atoms, 64 k-points, 4,096-point k-mesh for the optics, 224 bands): 13 min on 16 vCPUs (Intel Xeon).", "r²SCAN single point with independent-particle optics (8 atoms, 64 k-points, 4,096-point k-mesh for the optics, 112 bands): 94 s on 16 vCPUs (Intel Xeon).", "r²SCAN single point with independent-particle optics (8 atoms, 80 k-points, 40-point k-mesh for the optics, 112 bands, k·p interpolation between the k-points): 81 s on 4 vCPUs (Intel Xeon).", "Together these used 4.3 vCPU-hours."]}}